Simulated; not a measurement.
{"series": "Interstitials at the 30° Shockley partial (As core) in GaAs", "what_changes": "the defect", "about": "These values are gathered from the members' own records, and the series may have further members that aren't given here. A pair of members is compared in the methods that have both. The methods disagree on it if two put it in opposite orders, each by more than any stated margin, and it's otherwise too close to tell if one is within that margin. Signs are counted likewise. A percentage is null where the mean size is within the margin. Agreement between methods doesn't show that they're right.", "quantities": [{"quantity": "the binding energy at the best place found, with the Fermi level at mid-gap unless a note says otherwise, in eV (positive for attraction)", "methods_and_checks": ["Plane-wave PAW DFT, on periodic arrays of dislocations 1 to 4 nm apart. r²SCAN relaxed the structures, and the other methods are single points. This kind of calculation missed its small check against measurements. In Si, r²SCAN binds neutral O 44% and neutral B 90% more strongly than measured, and neutral Au 53% more weakly, though measurements average over sites. A weaker check of sites, mostly against images of nitride alloys, passed with 9 of 10: in eight cases in GaN, AlN and diamond (four from one experiment) r²SCAN puts the solute on the observed side of the core, as its size alone would, and in GaN it picks the dislocation that gathers more Al, but not the one that gathers more Mg. Binding energies in other hosts, and the charge levels, are unchecked."], "members": [{"member": "H", "note": "Its charge is −1 at the core and +1 in the perfect crystal. Its record lists doubts.", "r²SCAN": 1.41, "HSE06": 1.34, "dielectric-dependent r²SCAN hybrid": 1.44}, {"member": "Li", "note": "Its charge is −1 at the core and +1 in the perfect crystal. Its record lists doubts.", "r²SCAN": 0.6, "HSE06": 0.45, "dielectric-dependent r²SCAN hybrid": 0.61}, {"member": "Be", "note": "Its charge is 0 at the core and +2 in the perfect crystal.", "r²SCAN": 1.97, "HSE06": 1.88, "dielectric-dependent r²SCAN hybrid": 2.05}, {"member": "O", "r²SCAN": 0.81, "HSE06": 0.83, "dielectric-dependent r²SCAN hybrid": 0.83}, {"member": "F", "note": "Its charge is −1 at the core and −1 in the perfect crystal. Its record lists doubts.", "r²SCAN": 1.14, "HSE06": 1.17, "dielectric-dependent r²SCAN hybrid": 1.16}, {"member": "Ni", "note": "Its charge is −1 at the core and 0 in the perfect crystal. Its record lists doubts.", "r²SCAN": 0.9, "HSE06": 0.92, "dielectric-dependent r²SCAN hybrid": 0.97}, {"member": "Cu", "note": "Its charge is −1 at the core and +1 in the perfect crystal. Its record lists doubts.", "r²SCAN": 1.32, "HSE06": 1.13, "dielectric-dependent r²SCAN hybrid": 1.33}, {"member": "Zn", "note": "Its charge is 0 at the core and +2 in the perfect crystal.", "r²SCAN": 2.17, "HSE06": 2.07, "dielectric-dependent r²SCAN hybrid": 2.23}], "agreement": {"margin": 0.03, "all methods": {"on_each_member's_sign": {"agree": 8, "disagree": 0}, "on_each_pair's_order": {"agree": 27, "disagree": 1}}, "HSE06 against r²SCAN": {"on_each_member's_sign": {"agree": 8, "disagree": 0}, "on_each_pair's_order": {"agree": 27, "disagree": 1}, "mean_difference": -0.0663, "mean_absolute_difference_as_percent_of_the_mean_size": 6.5, "mean_absolute_difference_in_changes_between_members_as_percent_of_their_mean_size": 15.0}, "dielectric-dependent r²SCAN hybrid against r²SCAN": {"on_each_member's_sign": {"agree": 8, "disagree": 0}, "on_each_pair's_order": {"agree": 28, "disagree": 0}, "mean_difference": 0.0375, "mean_absolute_difference_as_percent_of_the_mean_size": 2.9, "mean_absolute_difference_in_changes_between_members_as_percent_of_their_mean_size": 5.0}}}]}